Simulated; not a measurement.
{"formula": "Rb2U3NbO12", "space_group": "C2/m", "property": "orbital make-up of the electronic states", "method": {"name": "r²SCAN+U (U = 1 eV on uranium), with Löwdin's projections of the states", "program": "dft", "known_error": "We haven't tested it with a U on an f shell, and without a U another choice of orbitals often changes a share by 10 to 60% of itself, and typically moves a centre by 0.1 eV, or by 0.3 for an early metal's d and 0.7 for a metal's p."}, "notes": ["The DFT code projects the states on free atoms' orbitals, made orthogonal by Löwdin's method, and our own script averages over energy, so counts and shares are approximate.", "A shell's centre is the mean energy of the middle 80% of its filled states, over all its element's atoms, and its marks are the means around their 10% and 90% points. Its count includes its share of the bonds, so a formally empty shell has one too.", "What a shell has below the lowest energy that is counted, as in the 2s bands of N, O and F, is left out, so its count can be short.", "Energies are from the valence-band top, and states are counted down to −12 eV, or −17 for Rb 4p. A shell may have gaps between its marks, so its centre is a mean and needn't be a level. Weight in a distant band can pull a mark far out, and the centre too.", "The U lowers the filled states of the shell that it acts on and raises the empty ones, so these figures depend on its size.", "In reality the 5f states of U are much changed by spin–orbit coupling and by correlation, which are left out, so their figures are only a rough guide.", "The shares of the highest filled and the lowest empty state are means over any states that are degenerate with them. Those within 0.3 eV can differ, since a flatter band nearby can outweigh that state.", "Most metals' empty p shells aren't projected on, so their neighbours' counts and shares take in part of that weight.", "The d shell of U is wide enough to take in part of the neighbours' states, so its weight in the filled states can be too high.", "These states are calculated without spin–orbit coupling, which would split Rb 4p.", "The remaining notes are on the crystal's structure and ground state.", "The ground state's moments on uranium are the spins alone, without the orbital moments that spin–orbit coupling brings. The real moments on uranium, and their order, may be quite different, or they may vanish.", "In our tests on UO₂, CeO₂ and CeF₃, the gap in r²SCAN+U was about 1 to 3 eV too narrow (against the measured gaps in Chen and Kaltsoyannis, J. Phys. Chem. C 126, 11426, 2022; Lukens et al., Chemical Science, 2023; and Itoh et al., Journal of Luminescence, 2009).", "With spin–orbit coupling a gap in r²SCAN+U is usually too narrow, so it needn't be nearer the real one than the gap without.", "r²SCAN+U can choose the wrong magnetic order, or give one to a crystal that really has none.", "With a U, an order of the f orbitals can distort a crystal far more than it really does."], "caution": "The crystal's structure or ground state is in some doubt; see the notes after the results.", "structure": {"cell": {"a": 13.18, "b": 7.933, "c": 7.621, "beta": 123.56}, "sites": [["Rb", "4i", 0.3425, 0, 0.0615], ["U", "2a", 0, 0, 0], ["U", "4f", 0.25, 0.25, 0.5], ["Nb", "2c", 0, 0, 0.5], ["O", "4i", 0.0634, 0, 0.8032], ["O", "4i", 0.3164, 0, 0.5632], ["O", "8j", 0.1209, 0.1776, 0.5583], ["O", "8j", 0.1335, 0.1966, 0.1846]], "relaxed_in": "r²SCAN+U (U = 1 eV on uranium)", "starting_structure": "a calculated one from the Alexandria database"}, "values": {"filled_shells": {"Rb 4p": {"electrons_per_atom": 6.0, "centre_eV": -10.47, "lower_mark_eV": -10.5, "upper_mark_eV": -10.4}, "U 6d": {"electrons_per_atom": 1.6, "centre_eV": -4.06, "lower_mark_eV": -5.1, "upper_mark_eV": -2.6}, "U 5f": {"electrons_per_atom": 2.4, "centre_eV": -2.48, "lower_mark_eV": -3.9, "upper_mark_eV": -0.3}, "Nb 4d": {"electrons_per_atom": 2.4, "centre_eV": -4.5, "lower_mark_eV": -5.6, "upper_mark_eV": -2.9}, "O 2p": {"electrons_per_atom": 4.6, "centre_eV": -2.97, "lower_mark_eV": -4.8, "upper_mark_eV": -1.4}}, "shares_within_0.3_eV_of_the_valence_band_top_percent": {"U 5f": 99}, "shares_within_0.3_eV_of_the_conduction_band_bottom_percent": {"U 5f": 97, "Nb 4d": 1, "O 2p": 1}, "shares_of_the_highest_filled_state_percent": {"U 5f": 99, "O 2p": 1}, "shares_of_the_lowest_empty_state_percent": {"U 5f": 99, "O 2p": 1, "Nb 4d": 1}}, "ground_state": {"method": "r²SCAN+U", "program": "dft", "energy_above_hull_meV_per_atom": 44, "magnetic_order": "antiferromagnetic", "kind_of_order_is_decided_in_this_method": false}, "notes_on_the_results": {"notes": ["The highest energy at which Rb 4p holds most of the states is −10.40 eV, and the next band begins 4.50 eV above that.", "The remaining notes are on the crystal's structure and ground state.", "The crystal's relaxation began in space group R-3m with 18 atoms in the primitive cell, and didn't keep that symmetry.", "The magnetic order is undecided, since the lowest states are too close to rank with confidence. The spins lie 7.6 Å or more apart and hardly couple, so they would be paramagnetic at all but the lowest temperatures.", "The electrons with a U may settle in several states, and this is the lowest that a search found in this cell.", "The ground state's band edges weren't searched for again with spin–orbit coupling, so its gap with that may be too wide."]}, "run_times": {"this_property": ["r²SCAN+U single point with density of states (36 atoms, 4×4×4 k-mesh, 9×9×9 k-mesh for the density of states, spin-polarised): 5.9 min on 16 vCPUs (Intel Xeon)."]}}